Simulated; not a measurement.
{"material": "amorphous Ge₃₀Se₃₆Te₃₄", "family": "selector and phase-change alloys", "design": {"base": "Ge", "second": "Se", "second_percent": 36, "third": "Te", "third_percent": 34, "fourth": null, "fourth_percent": 0}, "nominal_atomic_percent": {"Ge": 30.0, "Se": 36.0, "Te": 34.0}, "method": "One cell of this glass, which learned potentials quenched from the melt and DFT then relaxed. One cell's values scatter about the glass's. The melts were cooled under a load, which was chosen to bring six trial glasses near their measured densities. So fast a quench leaves more disorder than a real glass has, and the composition may really crystallise or unmix. VASP then calculated the cells in r²SCAN+rVV10 at one k-point, without spin. A cell counts as relaxed if no force is over 0.15 eV/Å. A learned potential proposes how the ions follow a strain or a field, and directions in which it slides are pinned. That can leave one cell's modulus a fifth too high. The moduli are Voigt's averages, an upper bound. Neighbours are counted within 0.4 Å of the sum of their covalent radii but not across four-membered rings, and their means are over the atoms. The mean bond length averages each kind of bond's median. The formation energy is from the elements' crystals and molecules, whose runs had their own cutoff and k-meshes, with no correction. The electrons' responses are plain r²SCAN's. The spectrum is of independent electrons on a finer mesh, with the empty bands raised by HSE06's shift. Tauc's line is fitted where α is 100,000 to 400,000 per cm. The index is at 1550 nm, from that spectrum alone. The index leaves out the defects' absorption, below the Tauc gap or under 0.25 eV in r²SCAN. A nearly gapless cell's index can be a fifth from the others'.", "check_against_measurements": {"summary": "Against measurements on chalcogenide films and glasses, this method's mean error, and its root-mean-square error in a change, were: density 3% low and 4% (32 cases, and 1 with no value); Young's modulus 14% low and 20% (32 cases); index 7% high and 11% (18 cases); dielectric constant κ 4% high and 24% (8 cases, and 2 with no value); Tauc gap 22% low and 29% (27 cases). Over amorphous materials of all sorts, they were 1% high and 2% for 50 bond lengths, and 1% high and 13% for 53 coordination numbers. Between like materials the Tauc gap did no better than predicting no change. There were too few cases to judge dielectric constant κ. No formation energy or thermal conductivity was compared.", "properties": {"density": {"bar": "met", "least_change_taken_as_resolved": "10%"}, "Young's modulus": {"bar": "missed, with an error in a change of 20%, against a bar of 13% and 44% for predicting no change", "least_change_taken_as_resolved": "22%"}, "refractive index": {"bar": "missed, with an error in a change of 11%, against a bar of 3.5% and 22% for predicting no change", "least_change_taken_as_resolved": "13%"}, "mean bond length": {"bar": "missed, with an error in a change of 2.7% among films, against a bar of 2% and 22% for predicting no change", "least_change_taken_as_resolved": "4%"}, "mean coordination number": {"bar": "missed, with an error in a change of 13% (15% among films), against a bar of 10% and 69% for predicting no change", "least_change_taken_as_resolved": "17%"}}, "failed": {"Tauc gap, between like materials": "an error in a change of 29%, against a bar of 9% and 24% for predicting no change"}}, "atoms_in_the_cell": {"Ge": 30, "Se": 36, "Te": 34}, "density_g_per_cm3": 4.768, "youngs_modulus_gpa": 19.664, "mean_coordination": 2.64, "mean_bond_length_angstrom": 2.506, "formation_energy_ev_per_atom": -0.083, "static_dielectric_constant": 12.857, "refractive_index": 3.116, "tauc_gap_ev": 1.123, "bulk_modulus_gpa": 14.115, "shear_modulus_gpa": 7.755, "electronic_dielectric_constant": 8.914, "hse06_gap_between_levels_at_gamma_ev": 0.759, "failures": [], "structure_from_the_learned_potential": {"cubic_cell_side_angstrom": 14.856, "positions_angstrom": {"Ge": [[14.623, 7.076, 0.572], [5.142, 1.492, 13.021], [2.061, 1.325, 11.314], [8.081, 12.55, 12.755], [5.453, 8.594, 6.333], [1.507, 12.493, 4.4], [6.093, 1.536, 3.563], [7.015, 7.295, 1.138], [6.559, 7.944, 12.164], [8.439, 9.052, 5.454], [0.478, 10.983, 7.609], [10.553, 0.65, 12.249], [2.87, 10.687, 1.495], [2.965, 3.701, 3.589], [14.697, 3.676, 1.689], [10.558, 7.488, 2.479], [4.839, 13.829, 10.466], [9.672, 0.838, 0.978], [13.5, 1.296, 10.125], [3.942, 7.167, 9.62], [7.318, 14.521, 0.728], [1.188, 0.529, 3.397], [12.077, 3.402, 7.426], [0.133, 10.858, 14.218], [5.065, 8.63, 2.174], [11.467, 12.214, 13.545], [5.972, 3.582, 0.985], [0.301, 8.286, 9.186], [7.624, 5.357, 10.093], [12.433, 5.31, 4.212]], "Se": [[5.59, 1.207, 10.688], [2.268, 12.168, 6.6], [7.355, 5.719, 12.399], [4.166, 2.122, 2.06], [12.819, 3.532, 9.678], [0.149, 8.77, 6.824], [14.44, 13.882, 4.323], [6.695, 14.179, 3.059], [10.264, 6.991, 0.2], [6.971, 2.71, 13.865], [5.108, 14.476, 14.469], [11.414, 14.575, 14.304], [6.653, 10.594, 5.86], [7.645, 3.113, 2.647], [1.313, 10.366, 3.334], [11.648, 14.671, 10.315], [4.109, 9.119, 8.215], [3.101, 2.696, 12.978], [6.894, 9.054, 14.208], [1.685, 2.261, 4.979], [12.961, 3.188, 3.237], [11.2, 11.049, 0.711], [7.274, 7.056, 6.104], [4.966, 11.054, 2.464], [8.064, 12.29, 0.26], [1.547, 5.181, 2.42], [14.685, 1.501, 12.16], [8.309, 14.795, 11.983], [2.626, 13.847, 11.405], [9.941, 11.324, 11.956], [13.942, 4.784, 14.618], [3.06, 13.895, 3.303], [3.09, 8.454, 0.775], [2.077, 12.174, 14.712], [4.182, 7.913, 11.854], [4.935, 13.348, 8.117]], "Te": [[10.683, 14.412, 3.026], [9.792, 1.289, 5.029], [12.674, 6.24, 11.872], [13.623, 10.906, 1.65], [12.267, 1.026, 6.404], [11.011, 3.083, 0.491], [0.177, 0.363, 8.214], [9.522, 4.024, 7.184], [6.953, 14.59, 7.163], [4.835, 5.767, 0.409], [5.83, 11.712, 11.744], [13.752, 12.216, 12.384], [10.619, 9.109, 6.864], [12.636, 8.081, 9.867], [3.715, 7.775, 4.431], [0.608, 1.311, 1.006], [5.354, 5.146, 8.821], [5.762, 1.997, 6.121], [7.649, 9.223, 10.119], [4.815, 5.156, 4.717], [9.098, 9.597, 2.996], [1.566, 6.074, 9.595], [8.578, 2.978, 9.56], [13.028, 12.228, 7.772], [11.78, 11.301, 5.507], [9.839, 5.499, 4.016], [12.488, 8.093, 13.971], [9.346, 7.168, 9.367], [1.354, 10.539, 10.01], [2.167, 2.188, 8.869], [13.101, 7.601, 3.165], [10.462, 3.213, 12.639], [13.524, 5.338, 6.537], [0.626, 8.592, 13.075]]}}, "structure_relaxed_by_dft": {"cubic_cell_side_angstrom": 14.827, "positions_angstrom": {"Ge": [[14.628, 7.03, 0.506], [5.069, 1.49, 13.066], [2.025, 1.347, 11.339], [8.039, 12.561, 12.719], [5.425, 8.598, 6.19], [1.461, 12.415, 4.299], [6.078, 1.603, 3.691], [6.987, 7.376, 1.248], [6.698, 7.882, 12.174], [8.448, 9.088, 5.505], [0.573, 10.941, 7.623], [10.543, 0.632, 12.197], [2.909, 10.736, 1.322], [2.9, 3.596, 3.742], [14.72, 3.686, 1.615], [10.531, 7.62, 2.485], [4.824, 13.857, 10.444], [9.648, 0.792, 0.91], [13.475, 1.25, 10.063], [4.041, 7.093, 9.608], [7.242, 14.56, 0.727], [1.052, 0.479, 3.362], [12.082, 3.394, 7.372], [0.11, 10.836, 14.153], [4.998, 8.705, 2.31], [11.413, 12.173, 13.464], [5.837, 3.627, 1.142], [0.371, 8.274, 9.269], [7.669, 5.243, 10.072], [12.455, 5.389, 4.161]], "Se": [[5.57, 1.269, 10.74], [2.32, 12.04, 6.457], [7.561, 5.672, 12.402], [4.145, 2.068, 2.141], [12.857, 3.509, 9.615], [0.22, 8.717, 6.9], [14.328, 13.749, 4.311], [6.744, 14.248, 3.098], [10.212, 7.066, 0.205], [6.878, 2.646, 14.055], [5.083, 14.344, 14.378], [11.429, 14.541, 14.244], [6.687, 10.637, 5.951], [7.535, 3.268, 2.778], [1.207, 10.393, 3.074], [11.601, 14.61, 10.252], [4.22, 9.015, 8.218], [3.044, 2.73, 13.011], [6.928, 9.059, 14.198], [1.442, 2.178, 4.961], [12.929, 3.284, 3.139], [11.146, 10.989, 0.616], [7.249, 7.06, 5.844], [4.958, 11.204, 2.298], [8.055, 12.341, 0.262], [1.641, 5.104, 2.41], [14.596, 1.455, 12.141], [8.28, 14.802, 11.958], [2.646, 13.864, 11.473], [9.878, 11.339, 11.858], [14.065, 4.738, 14.451], [2.977, 13.89, 3.233], [3.123, 8.477, 0.727], [2.039, 12.194, 14.519], [4.323, 7.812, 11.852], [4.789, 13.475, 8.11]], "Te": [[10.666, 14.388, 2.967], [9.802, 1.356, 4.966], [12.487, 6.207, 11.846], [13.585, 10.98, 1.621], [12.286, 1.046, 6.286], [10.878, 3.073, 0.464], [0.258, 0.266, 8.256], [9.492, 3.953, 7.122], [7.016, 14.345, 7.218], [4.88, 5.828, 0.38], [5.831, 11.697, 11.648], [13.67, 12.085, 12.26], [10.665, 9.035, 6.856], [12.674, 8.068, 9.874], [3.594, 8.146, 4.482], [0.46, 1.243, 0.98], [5.373, 4.986, 8.878], [5.713, 1.986, 6.211], [7.681, 9.112, 10.059], [4.533, 4.649, 5.303], [9.1, 9.73, 3.063], [1.624, 6.072, 9.718], [8.603, 2.851, 9.475], [13.074, 12.142, 7.798], [11.85, 11.238, 5.51], [9.864, 5.596, 4.005], [12.45, 8.081, 13.931], [9.327, 7.048, 9.19], [1.425, 10.537, 10.068], [2.148, 2.188, 8.89], [13.088, 7.709, 3.137], [10.348, 3.193, 12.558], [13.495, 5.366, 6.517], [0.699, 8.552, 13.064]]}}, "run_times": ["melt and quench on a learned NEP in LAMMPS, and an anneal on PET-MAD-S 1.6, 6 runs (100 atoms): 626 to 1,385 s each on 4 vCPUs (AMD EPYC, Intel Xeon).", "r²SCAN+rVV10 relaxation in VASP, 6 runs (100 atoms): 542 to 1,729 s each on 16 vCPUs (AMD EPYC, Intel Xeon).", "r²SCAN response to a field in VASP, 3 runs (100 atoms): 1,876 to 3,770 s each on 16 vCPUs (AMD EPYC, Intel Xeon).", "r²SCAN+rVV10 force constants in VASP, 3 runs (100 atoms): 477 to 847 s each on 16 vCPUs (AMD EPYC, Intel Xeon).", "r²SCAN+rVV10 elastic constants in VASP, 6 runs (100 atoms): 662 to 1,584 s each on 16 vCPUs (AMD EPYC, Intel Xeon).", "HSE06 levels in VASP, 4 runs (100 atoms): 168 to 260 s each on 16 vCPUs (Intel Xeon).", "r²SCAN optical spectrum in VASP, 4 runs (100 atoms): 506 to 596 s each on 16 vCPUs (AMD EPYC, Intel Xeon).", "r²SCAN response to a field in VASP, with no result: 194 s on 16 vCPUs (AMD EPYC)."]}